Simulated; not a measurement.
{"formula": "Ga2Se3", "space_group": "I4_1md", "property": "electric field gradients and quadrupole couplings", "method": {"name": "r²SCAN+rVV10", "program": "dft", "known_error": "In our tests on 74 crystals, 83 quadrupole couplings of various elements lay typically 10% from the measured ones, and within 25% four times in five, though small ones can be far off."}, "notes": ["The gradients are for atoms at rest. Vzz is the tensor's principal value of largest size. A coupling is the size of eQVzz/h, for the isotope's tabulated quadrupole moment Q (Stone, IAEA, INDC(NDS)-0833, 2021). A site's number counts its element's sites in the structure's order.", "The remaining notes are on the crystal's structure and ground state.", "The gap in r²SCAN+rVV10 is typically 20 to 30% too narrow, by our tests."], "caution": "The crystal's structure or ground state is in some doubt; see the notes after the results.", "values": {"sites": {"Ga": {"Vzz_1e21_V_per_m2": -5.13, "asymmetry": 0.43, "Vzz_axis": "towards a neighbouring Se", "isotope": "69Ga", "quadrupole_coupling_size_MHz": 21.2, "highest_NQR_line_MHz": 10.9}, "Se1": {"Vzz_1e21_V_per_m2": -33.4, "asymmetry": 0.5}, "Se2": {"Vzz_1e21_V_per_m2": -11.9, "asymmetry": 0.03}}}, "structure": {"cell": {"a": 7.072, "c": 10.95}, "sites": [["Ga", "8b", 0, 0.2328, 0], ["Se", "4a", 0, 0, 0.6212], ["Se", "8b", 0, 0.2454, 0.22]], "relaxed_in": "r²SCAN+rVV10", "starting_structure": "a calculated one from the Open Quantum Materials Database"}, "ground_state": {"method": "r²SCAN+rVV10", "program": "dft", "energy_above_hull_meV_per_atom": 27, "magnetic_order": "none"}, "notes_on_the_results": {"notes": ["By Löwdin's projections, Ga's p orbital along the axis of Vzz holds 0.60 electrons, and the two across it 0.55 each on average. These counts move charge from anions to cations, so they compare only between sites with like neighbours, and to about 0.03 electron. In our tests an imbalance of under 0.2 electron followed the gradient poorly.", "The remaining notes are on the crystal's structure and ground state.", "The crystal lies 27 meV per atom above another structure of this formula, a measured one (COD 2020137) in space group Cc."]}, "run_times": {"this_property": ["r²SCAN+rVV10 single point with electric field gradients (10 atoms, 144 k-points): 27 s on 4 vCPUs (AMD EPYC).", "r²SCAN+rVV10 single point (10 atoms, 144 k-points): 34 s on 4 vCPUs (AMD EPYC).", "Together these used 4.1 vCPU-minutes."]}}